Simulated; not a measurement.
{"formula": "CeBi2O4Te", "space_group": "P4/mmm", "property": "optical response and colour of a metal", "method": {"name": "r²SCAN+U (U = 1 eV on Ce)", "program": "dft", "known_error": "In our tests on 21 metals, its reflectance near 633 nm missed the measured one by 4 percentage points in the median, but by 19 to 28 in copper, TiN and AuAl₂, and in an earlier test by 38 in VN."}, "notes": ["The spectrum is that of independent particles, without local fields or spin–orbit coupling. The free electrons' damping isn't calculated, but taken as 0.1 eV. The transitions between bands are smeared by 0.1 eV, and their lifetimes, which would smooth peaks and dips, are left out.", "A reflectance is a flat surface's at normal incidence, and the colour is that of its mirror reflection in daylight. They and ε are means over polarisations. The film is free-standing and has that mean ε, and the sunlight is AM1.5G. The sphere is far smaller than the wavelength, and a value for a range is a mean over photon energy.", "These are the figures of the magnetic order that is given, and can change much with that order. The plasma energy and colour can be far off if the moments are false. Correlation, which makes the electrons of a narrow f band heavier, is left out, so the real plasma energies are probably lower. r²SCAN+U misplaces the f levels of Ce, so the transitions from or to them are unreliable.", "The lowest plasmon is taken as the first energy at which ε₁ rises through zero with an ε₂ under 2, or under 5 if that zero is sharp. The strongest peak of energy loss can lie far higher.", "The remaining notes are on the crystal's structure and ground state.", "r²SCAN+U can choose the wrong magnetic order, or give one to a crystal that really has none."], "caution": "The crystal's structure or ground state is in some doubt; see the notes after the results.", "values": {"unscreened_plasma_energy_of_free_electrons_eV": 1.34, "least_unscreened_plasma_energy_over_polarisations_eV": 0.06, "polarisation_of_plasmon_and_onset": "across c", "lowest_plasmon_eV": 5.37, "interband_onset_eV": null, "reflectance_percent": {"450 nm": 38, "550 nm": 32, "633 nm": 33, "650 nm": 33}, "permittivity_at_633_nm": {"ε1": 11, "ε2": 5.7}, "interband_ε2": {"0.5 eV": 2.0, "0.75 eV": 3.0, "1 eV": 3.0, "1.25 eV": 3.9, "1.5 eV": 3.4, "2 eV": 5.7, "3 eV": 11, "5 eV": 9.0}, "colour_CIELAB": {"L*": 64, "a*": 3, "b*": -6, "C*": 7}, "sunlight_absorbed_by_an_opaque_piece_percent": 68, "daylight_through_a_10_nm_film_percent": 50, "width_of_hyperbolic_range_eV": 0.06, "absorption_of_a_small_sphere_in_water_um2_per_um3": {"400 to 700 nm": 5.9, "700 to 1350 nm": 2.4}, "mean_interband_ε2_from_800_to_2500_nm": 3.2}, "structure": {"cell": {"a": 3.926, "c": 9.26}, "sites": [["Ce", "1a", 0, 0, 0], ["Bi", "2h", 0.5, 0.5, 0.2794], ["O", "4i", 0, 0.5, 0.1469], ["Te", "1b", 0, 0, 0.5]], "relaxed_in": "r²SCAN+U (U = 1 eV on Ce)", "starting_structure": "a calculated one from the Alexandria database"}, "ground_state": {"method": "r²SCAN+U", "program": "dft", "energy_above_hull_meV_per_atom": 19, "magnetic_order": "ferromagnetic", "kind_of_order_is_decided_in_this_method": false}, "notes_on_the_results": {"notes": ["The free electrons' plasma energy is 1.34 eV (1.6 across c and 0.1 along c). The plasmon is given for light polarised across c, where the crystal conducts best. That polarisation's ε₁ first rises through zero at 0.43 eV, but with an ε₂ of 4.9 that is too damped to count as a plasmon. With such a loss a zero counts only if its width is under a fifth of its energy, and this one's width is 0.14 eV, which depends on the assumed damping. The lowest zero that is sharp, or has little loss, is the plasmon at 5.37 eV. By axis, the lowest plasmons are: 5.37 eV (a zero at 0.43 eV is too damped) across c and 7.27 eV along c.", "Up to 8 eV, the mean ε₂ of the transitions between bands has local peaks of 14 at 3.2 eV and 15 at 4.4 eV. For light polarised across c, the ε₂ of the transitions between bands is already over 1 at 0.3 eV, the lowest energy that is looked at, so no onset is given. A clear window, in which it stays under 1 just above the plasmon, is looked for only where the plasmon lies under 5 eV.", "The absorption of a small sphere of it in water has no strong, clear peak between 0.5 and 5 eV, but rises to 63 μm² per μm³ by 5 eV. The sphere's plasmon needs ε₁ near −3.5 and a small ε₂.", "From 0.3 eV, the lowest energy that is looked at, to 0.36 eV the crystal is hyperbolic: ε₁ is negative for one polarisation and positive for another, and in both larger in size than ε₂. The loss matters least at 0.30 eV, where ε is −16 + 10i across c and 12 + 0.28i along c. Its upper end is set by the negative ε₁, and just beyond it ε is −5.7 + 6.2i across c.", "The remaining notes are on the crystal's structure and ground state.", "The magnetic order is undecided, since no order with opposed spins was tried.", "The crystal comes out as a metal with its U, which suits insulators: a U favours moments, and an order of charges or orbitals that would open a gap can be missed.", "Spin–orbit coupling takes the ground state's density of states at the Fermi level from 0.32 to 0.18 per eV per atom.", "The moments vanish in a run with spin–orbit coupling, so the magnetic order that is given may exist only without it."]}, "run_times": {"this_property": ["r²SCAN+U single point with independent-particle optics (8 atoms, 600 k-points, 55 empty bands, k·p interpolation between the k-points, spin-polarised): 51 min on 4 vCPUs (Intel Xeon)."]}}